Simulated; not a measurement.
{"material": "amorphous In₅₅Ga₄₅ oxide", "nominal_atomic_percent": {"Ga": 18.0, "In": 22.0, "O": 60.0}, "how_its_cells_were_made": "The learned potential PET-MAD-S 1.6 cooled 6 melts of about 100 atoms (starting temperature 3200 to 3600 K) at 70 to 220 K/ps, with its pressure corrected to DFT's, to 45% of their starting temperature, and then to 300 K in a few ps. VASP, in r²SCAN+rVV10 without spin, then relaxed each glass's atoms and volume at 0 K. Springs kept the hot anions from pairing. So fast a quench leaves more disorder than a real glass has, and the composition may really crystallise or unmix.", "cell": "Number 3 of 6. One cell's values scatter about the glass's.", "atoms_in_the_cell": {"Ga": 18, "In": 22, "O": 60}, "structure": {"method": "A learned potential's quench, last relaxed in r²SCAN+rVV10 by our DFT code.", "cubic_cell_side_angstrom": 10.635, "positions_angstrom": {"Ga": [[1.33, 9.44, 9.98], [8.31, 8.63, 4.24], [8.93, 5.27, 4.47], [5.34, 8.83, 3.3], [1.68, 6.79, 0.64], [6.35, 6.31, 8.57], [8.7, 2.64, 3.46], [3.11, 9.82, 1.9], [3.26, 1.53, 10.26], [5.68, 0.88, 8.64], [3.98, 6.21, 2.72], [3.17, 1.56, 3.9], [9.23, 8.92, 1.05], [2.61, 0.7, 7.16], [3.38, 6.9, 8.46], [0.74, 7.62, 3.29], [8.24, 8.17, 7.49], [0.21, 2.57, 6.18]], "In": [[6.12, 8.57, 0.07], [7.4, 3.45, 10.57], [0.22, 10.57, 3.87], [5.1, 3.31, 2.35], [0.59, 3.58, 9.19], [6.01, 5.94, 5.47], [5.38, 9.11, 6.89], [8.97, 0.7, 9.63], [0.5, 1.64, 1.27], [9.58, 6.55, 9.44], [5.7, 2.31, 5.35], [4.28, 4.73, 10.36], [10.04, 4.72, 1.26], [8.1, 4.09, 7.31], [1.47, 4.59, 3.69], [7.03, 6.08, 2.13], [6.82, 0.5, 2.1], [8.15, 0.55, 6.3], [0.59, 6.05, 6.59], [3.2, 3.7, 6.91], [3.04, 8.18, 5.23], [0.23, 9.49, 6.78]], "O": [[6.97, 9.64, 3.52], [10.49, 6.24, 4.65], [7.3, 8.98, 6.16], [7.74, 7.77, 1.24], [7.66, 7.64, 9.18], [9.39, 9.84, 5.21], [5.14, 9.95, 1.45], [1.77, 2.53, 10.5], [1.51, 2.5, 7.63], [5.66, 9.7, 8.94], [3.89, 1.45, 8.5], [8.46, 5.3, 0.1], [3.09, 5.6, 1.21], [1.4, 10.27, 8.28], [7.8, 6.84, 4.12], [0.66, 5.44, 10.24], [9.82, 8.78, 2.85], [10.01, 4.89, 7.93], [6.63, 4.44, 8.78], [7.94, 10.21, 0.51], [3.14, 4.98, 8.63], [2.35, 7.78, 9.77], [1.52, 4.29, 5.81], [1.09, 8.77, 4.78], [2.75, 10.48, 0.18], [3.45, 1.79, 5.75], [10.47, 8.08, 10.54], [5.11, 7.81, 4.92], [7.22, 2.48, 1.92], [10.61, 10.56, 0.18], [0.56, 6.2, 2.14], [0.51, 3.42, 2.29], [9.59, 2.68, 10.37], [3.47, 9.76, 6.59], [8.53, 4.53, 2.81], [9.59, 1.15, 2.72], [4.52, 2.65, 0.35], [7.53, 6.32, 7.03], [7.57, 1.68, 4.61], [10.05, 7.64, 7.47], [5.21, 7.42, 2.1], [1.92, 8.37, 1.85], [7.55, 4.37, 5.34], [5.07, 4.09, 6.22], [2.26, 7.16, 6.95], [5.04, 1.51, 3.46], [9.22, 2.25, 7.21], [5.38, 5.17, 3.49], [9.0, 10.08, 7.95], [4.97, 7.02, 7.38], [5.04, 6.75, 9.88], [1.94, 0.68, 2.76], [3.71, 9.63, 3.66], [3.15, 3.35, 3.35], [6.12, 0.84, 6.82], [9.98, 3.4, 4.72], [5.97, 4.68, 0.97], [2.59, 6.49, 3.91], [0.85, 0.82, 5.74], [7.09, 1.7, 9.43]]}}, "density": {"method": "The volume that VASP's r²SCAN+rVV10 gave after the learned potential's quench.", "known_error": "It was 4% from the measured density (root mean square) in 45 oxide glasses and dense films.", "g_per_cm3": 6.55}, "thermal_conductivity": {"method": "Calculated by the harmonic theory of Allen and Feldman, in r²SCAN+rVV10 without spin, by our plane-wave PAW DFT code. That relaxed the cell's atoms again at its volume, to 0.003 eV/Å, and found its force constants by perturbation theory, at 500 eV and Γ. They were interpolated to 4×4×4 wavevectors, with the long-ranged forces of the Born charges. A mode's diffusivity sums its couplings to the others by the heat flux, and we gave that sum's delta function a Gaussian's standard deviation of 1 meV, which is four spacings of the lower half of the modes. The modes have Bose–Einstein statistics, and the structure is frozen at every temperature. Anharmonicity, the long free paths of sound waves, any electrons' heat and a film's interfaces are left out.", "known_error": "It usually reads low, and it failed its check on films. For about 55 bulk oxide glasses at room temperature, it gave a median 0.8 of the measured value, and 0.65 to 1.1 for eight in ten. About a quarter of those were measured as diffusivities, which we multiplied by our own heat capacities. For 19 oxide and nitride films the median was 0.8 too, but that range was 0.5 to 1.6, and it predicted the changes between one laboratory's films no better than assuming none. In–Zn and In–Ga–Zn oxides read 0.45 to 0.75, and no oxide of Hf or Zr could be checked. Other temperatures are nearly unchecked, and the cold values can be much lower still, as Si₃N₄'s was at 100 K.", "at_300_k_w_per_m_k": 0.887, "along_x_y_and_z_at_300_k_w_per_m_k": [0.856, 0.899, 0.905], "by_temperature_w_per_m_k": {"100 K": 0.481, "150 K": 0.644, "200 K": 0.756, "250 K": 0.833, "300 K": 0.887, "400 K": 0.952, "500 K": 0.987, "600 K": 1.01}}, "dielectric_response": {"method": "Perturbation theory in r²SCAN+rVV10 by our DFT code, on a shifted 2×2×2 mesh, with the ions' part from the harmonic modes at Γ. One soft mode can dominate that part in a cell.", "known_error": "These weren't themselves checked against measurements. In 356 oxide cells both constants were a median 2% above those of a method in VASP, whose static constant erred by about 25% against measured oxides. That one was 1.6 to 1.8 times too high for five of nine films with much La or Zr, and only 0.4 to 0.6 of the four highest measured constants, those of Nb₂O₅, SrTa₂O₆, LaLuO₃ and a bismuth borate.", "electronic_dielectric_constant": 4.28, "static_dielectric_constant": 16.6, "mean_born_charges_e": {"Ga": 3.07, "In": 3.3, "O": -2.13}}, "notes_on_the_results": {"remarks": ["1 of the 6 melts showed Bragg peaks at first, and ended amorphous only when cooled again, faster."]}, "run_times": ["r²SCAN+rVV10 relaxation, perturbation theory with a field and Allen–Feldman sums in our DFT code (100 atoms): 587 s on 16 vCPUs (AMD EPYC)."]}